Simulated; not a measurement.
{"property": "how strain changes a point defect's energies", "host": "hcp Ru", "formula": "Ru", "defect": "Ge on a site of Ru", "symbol": "Ge_Ru", "method": "Plane-wave PAW DFT, in a supercell of 96 sites with 6×6×6 k-points, Methfessel–Paxton smearing of 0.2 eV and the defect's own symmetry, at 0 K and without vibrations, dispersion or spin–orbit coupling. It started on that site and was rattled and relaxed, and no other site was searched. PBEsol relaxed the atoms to 0.005 eV/Å without strain, and to 0.01 at each strain of the series. r²SCAN and RPBE each moved the atoms again, without strain. Each method has its own lattice and elastic constants, and its cutoff's middle is 390 eV in PBEsol, 450 eV in r²SCAN and 390 eV in RPBE. Each relaxed cell was searched for lower electronic states of that symmetry. A strained one starts from the unstrained structure and magnetic order, so another form may come lower under strain. Dipoles come from the stress less the perfect supercell's, averaged over the defect's own symmetry.", "known_error": "On about 4×4×4 k-points the main method (PBEsol, or RPBE in Fe, Co and Ni) missed 63 measured volumes of solutes and vacancies in elemental metals by just over 25% of their mean size on average, with every clear sign right, which narrowly fails a mark that was set beforehand. It was worst in iron and for both vacancies that were checked, whose contractions came out about twice the measured ones. No compound was checked. The series' departures from straight lines depend on the k-mesh, and are unsure.", "definitions": "Strain and stress are positive in tension. The conventional cell's a lies along x and its b in the plane of x and y, and tensors are listed as xx, yy, zz, yz, xz and xy. The elastic dipole is minus the formation energy's slope in the strain, with the atoms' chemical potentials fixed. The relaxation volume is that energy's slope in the pressure, where 1 Å³ is 6.24 meV/GPa. It's the crystal's change of volume at a fixed number of sites. An atom's listed neighbours are only its nearest, and may leave out bonds that are over about a tenth longer. Under biaxial strain the crystal is a film on the named plane with a free face, and under uniaxial stress a bar along the named direction with free sides, both by linear elasticity.", "notes": ["In this host the slopes under biaxial strain or uniaxial stress may depend on the k-mesh. In three of eight repeats on a finer k-mesh in non-cubic metals, a single defect's slope under biaxial strain or uniaxial stress moved by 12 to 17%, while its volume held."], "host_crystal": {"space_group": "P6_3/mmc", "a_b_c_Å": {"PBEsol": [2.691, 2.691, 4.247], "r²SCAN": [2.704, 2.704, 4.262], "RPBE": [2.734, 2.734, 4.312]}, "volume_per_atom_Å3": {"PBEsol": 13.32, "r²SCAN": 13.49, "RPBE": 13.96}, "bulk_modulus_GPa": {"PBEsol": 347, "r²SCAN": 338, "RPBE": 296}, "elastic_constants_in_PBEsol_GPa": {"C11": 630, "C12": 203, "C13": 189, "C33": 711, "C44": 209, "C66": 214}}, "structure_in_PBEsol": {"point_group_within_0.04_Å": "-6m2", "in_words": "One Ge has 12 Ru at 2.65 to 2.72 Å, and lies on a site of Ru, which in the perfect crystal has 12 neighbours at a mean 2.66 Å.", "nearest_atoms_Å": ["Ge 0.00 0.00 0.00", "Ru 1.35 -0.78 2.15", "Ru 1.35 -0.78 -2.15", "Ru 0.00 1.56 2.15", "Ru -1.35 -0.78 2.15", "Ru 0.00 1.56 -2.15", "Ru -1.35 -0.78 -2.15", "Ru -1.37 2.35 0.00", "Ru -2.72 0.01 0.00", "Ru 1.35 -2.36 0.00", "Ru 2.72 0.01 0.00", "Ru -1.35 -2.36 0.00", "Ru 1.37 2.35 0.00"]}, "Bader_charges_and_volumes_in_PBEsol": "Ge +0.27 e and 12.2 Å³", "elastic_dipole_eV": {"PBEsol": [1.1, 1.1, 3.9, 0.0, 0.0, 0.0], "r²SCAN": [0.9, 0.9, 3.9, 0.0, 0.0, 0.0], "RPBE": [1.2, 1.2, 3.9, 0.0, 0.0, 0.0]}, "relaxation_volume_Å3": {"PBEsol": 0.9, "r²SCAN": 0.9, "RPBE": 1.1}, "slopes_of_the_formation_energy": {"meV_per_%_of_biaxial_strain": {"(0 0 1)": {"PBEsol": -1, "r²SCAN": 2, "RPBE": -5}}, "meV_per_%_of_strain_under_uniaxial_stress": {"[1 0 0]": {"PBEsol": 0, "r²SCAN": 1, "RPBE": -2}}}, "agreement_of_the_methods": "Each of the defect's volumes and slopes has 3 methods. Of the 1 that aren't close to zero, they agree on every sign, and their range is a median 22% of the largest size.", "series_in_PBEsol": {"hydrostatic_pressure": {"volume_change_%": [-1.5, 0.0, 1.5], "pressure_GPa": [5.41, 0.0, -5.01], "defect": {"change_in_formation_energy_meV": [27, 0, -32], "mean_distance_from_Ge_to_its_12_nearest_Ru_Å": [2.67, 2.686, 2.702]}}, "biaxial_strain_on_(0 0 1)": {"strain_%": [-2.0, -1.0, 0.0, 1.0, 2.0], "stress_GPa": [-16.55, -7.79, 0.0, 6.87, 12.88], "volume_change_per_unit_strain": 1.47, "defect": {"change_in_formation_energy_meV": [-23, -6, 0, -10, -38], "mean_distance_from_Ge_to_its_12_nearest_Ru_Å": [2.657, 2.672, 2.686, 2.701, 2.717]}}, "uniaxial_stress_along_[1 0 0]": {"strain_%": [-1.0, 0.0, 1.0], "stress_GPa": [-5.65, 0.0, 5.15], "volume_change_per_unit_strain": 0.54, "defect": {"change_in_formation_energy_meV": [-4, 0, -5], "mean_distance_from_Ge_to_its_12_nearest_Ru_Å": [2.681, 2.686, 2.692]}}}, "run_times": ["PBEsol relaxation, in the DFT code (96 atoms): 25 s on 32 vCPUs (AMD EPYC).", "PBEsol relaxation and search for lower states of the perfect supercell, in the DFT code (96 atoms): 78 s on 32 vCPUs (AMD EPYC).", "PBEsol relaxation and search for lower states, in the DFT code (96 atoms): 238 s on 32 vCPUs (AMD EPYC).", "PBEsol relaxations and searches for lower states under strain of the perfect supercell, in the DFT code, 3 runs (96 atoms): 152 to 347 s each on 32 vCPUs (AMD EPYC).", "PBEsol relaxations and searches for lower states under strain, in the DFT code, 3 runs (96 atoms): 554 to 1,430 s each on 32 vCPUs (AMD EPYC).", "r²SCAN relaxation and search for lower states of the perfect supercell, in the DFT code (96 atoms): 107 s on 32 vCPUs (AMD EPYC).", "r²SCAN relaxation and search for lower states, in the DFT code (96 atoms): 598 s on 32 vCPUs (Intel Xeon).", "RPBE relaxation and search for lower states of the perfect supercell, in the DFT code (96 atoms): 71 s on 32 vCPUs (AMD EPYC).", "RPBE relaxation and search for lower states, in the DFT code (96 atoms): 230 s on 32 vCPUs (AMD EPYC)."]}